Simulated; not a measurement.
{"formula": "La2MgSnN", "space_group": "P4/mmm", "property": "plasma frequency and Fermi velocity", "method": {"name": "r²SCAN", "program": "The DFT code and BoltzTraP2 26.3.1", "known_error": "In our tests on 28 metals, its plasma frequencies missed the measured ones by 13% in the median and were mostly too high, most of all in the magnets Fe and FeSn, at 1.7 and 2.6 times the measured."}, "notes": ["BoltzTraP2 interpolated the bands from 165 irreducible k-points. The sums over the Fermi surface are at 300 K, without spin–orbit coupling. The plasma frequency is Drude's, unscreened. All electrons are taken to have one mean free path λ, which isn't calculated. Correlations that make electrons heavier are left out."], "structure": {"cell": {"a": 5.153, "c": 4.489}, "sites": [["La", "2e", 0, 0.5, 0.5], ["Mg", "1a", 0, 0, 0], ["Sn", "1c", 0.5, 0.5, 0], ["N", "1b", 0, 0, 0.5]], "relaxed_in": "r²SCAN", "starting_structure": "a calculated one from the Alexandria database"}, "values": {"plasma_frequency_eV": 3.54, "rms_fermi_velocity_1e5_m_per_s": 4.95, "resistivity_times_mean_free_path_1e-16_ohm_m2": 19.7, "lowest_plasma_frequency_eV": 3.38, "highest_plasma_frequency_eV": 3.84, "resistivity_times_mean_free_path_along_best_axis_1e-16_ohm_m2": 17.3, "resistivity_times_mean_free_path_along_worst_axis_1e-16_ohm_m2": 21.3}, "ground_state": {"method": "r²SCAN", "program": "dft", "energy_above_hull_meV_per_atom": 54, "magnetic_order": "none"}, "notes_on_the_results": {"notes": ["The plasma frequency is 3.38 eV in the ab plane and 3.84 along c, with a root mean square of 3.54. On their own k-mesh, these sums have 0.47 states per eV and atom at the Fermi level.", "The resistivity times λ is 21.3 × 10⁻¹⁶ Ω m² in the ab plane and 17.3 along c, with a harmonic mean of 19.7."]}, "run_times": {"this_property": ["r²SCAN single point with band energies, 3 runs (5 atoms, 360 k-points): from 10 s (bands at 70 k-points) to 19 s (bands at 320 k-points) on 4 vCPUs (AMD EPYC), summing to 42 s.", "BoltzTraP2, band interpolation and Boltzmann transport, 2 runs (5 atoms, 3 bands): 3 s (70 irreducible k-points) and 3 s (165 irreducible k-points) on 4 vCPUs (Intel Xeon).", "Together these used 3.2 vCPU-minutes."]}}